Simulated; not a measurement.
{"material": "amorphous Ga₄₀In₃₂Zn₂₈ oxide", "nominal_atomic_percent": {"Ga": 16.95, "In": 13.56, "O": 57.63, "Zn": 11.86}, "how_its_cells_were_made": "The learned potential PET-MAD-S 1.6 cooled 6 melts of about 98 atoms (starting temperature 3100 to 3700 K) at 69 to 81 K/ps, with its pressure corrected to DFT's, to 45% of their starting temperature, and then to 300 K in a few ps. VASP, in r²SCAN+rVV10 without spin, then relaxed each glass's atoms and volume at 0 K. Springs kept the hot anions from pairing. So fast a quench leaves more disorder than a real glass has, and the composition may really crystallise or unmix.", "cell": "Number 3 of 6. One cell's values scatter about the glass's.", "atoms_in_the_cell": {"Ga": 17, "In": 13, "O": 56, "Zn": 11}, "structure": {"method": "A learned potential's quench, last relaxed in r²SCAN+rVV10 by our DFT code.", "cubic_cell_side_angstrom": 10.797, "positions_angstrom": {"Ga": [[6.09, 5.02, 2.04], [3.28, 0.28, 9.45], [6.59, 1.43, 8.16], [2.56, 5.28, 7.18], [5.76, 4.46, 7.11], [9.34, 1.71, 6.7], [10.74, 7.01, 0.45], [9.24, 4.58, 7.91], [4.19, 2.13, 1.45], [4.52, 7.46, 2.61], [10.79, 10.44, 9.15], [6.55, 10.53, 2.18], [10.36, 7.65, 4.47], [4.16, 5.45, 4.53], [6.25, 7.98, 5.91], [1.72, 8.42, 2.51], [9.61, 2.12, 10.25]], "In": [[5.66, 9.1, 8.54], [8.53, 7.6, 8.58], [8.07, 5.03, 5.04], [9.33, 2.09, 3.3], [8.07, 10.19, 5.26], [4.19, 10.21, 4.35], [6.17, 2.42, 4.32], [8.79, 4.83, 0.82], [1.03, 10.66, 5.08], [6.65, 2.61, 0.33], [2.42, 8.0, 9.47], [9.64, 9.94, 1.64], [1.24, 1.74, 1.59]], "O": [[1.02, 7.07, 3.48], [5.74, 3.13, 2.4], [7.63, 8.78, 6.98], [4.89, 7.85, 7.1], [7.5, 0.67, 3.46], [8.74, 2.63, 1.2], [10.05, 0.3, 10.7], [0.19, 8.8, 5.74], [4.04, 9.19, 9.93], [6.77, 4.72, 0.33], [1.67, 4.17, 8.31], [7.53, 4.94, 7.18], [3.15, 7.96, 1.46], [2.88, 1.7, 8.35], [2.2, 9.95, 3.42], [5.61, 0.85, 1.09], [5.01, 9.49, 2.54], [8.11, 3.0, 4.72], [6.11, 9.53, 4.93], [7.65, 0.97, 6.74], [5.19, 0.27, 8.55], [4.61, 1.34, 5.0], [5.54, 4.39, 5.23], [9.91, 5.9, 4.74], [9.52, 4.05, 9.66], [2.16, 7.11, 7.44], [7.7, 9.54, 1.19], [9.03, 8.69, 3.61], [6.71, 7.69, 9.47], [10.4, 1.21, 8.22], [9.82, 0.63, 5.25], [5.47, 2.77, 7.7], [6.94, 6.75, 4.84], [1.26, 6.48, 10.09], [8.96, 6.94, 10.78], [1.71, 1.75, 5.8], [4.05, 7.37, 4.49], [4.39, 5.51, 2.7], [6.2, 7.1, 1.91], [1.77, 9.98, 9.05], [10.0, 3.39, 6.77], [2.89, 2.32, 2.72], [10.69, 0.57, 2.7], [2.95, 0.67, 0.51], [7.86, 5.27, 2.8], [2.96, 10.07, 6.06], [2.64, 4.77, 5.36], [0.34, 3.25, 3.29], [0.63, 2.67, 10.69], [0.4, 8.64, 1.19], [9.83, 6.29, 7.71], [10.74, 5.37, 1.33], [4.24, 5.08, 7.94], [4.54, 3.03, 10.7], [7.76, 1.84, 9.53], [10.23, 8.77, 8.75]], "Zn": [[3.21, 8.15, 6.16], [7.21, 7.78, 0.47], [3.86, 3.34, 8.96], [0.25, 5.18, 3.26], [1.09, 2.45, 7.6], [7.71, 7.3, 3.16], [3.84, 9.83, 1.03], [0.81, 4.5, 10.06], [3.57, 1.23, 6.62], [1.99, 3.04, 4.39], [0.29, 7.7, 7.32]]}}, "density": {"method": "The volume that VASP's r²SCAN+rVV10 gave after the learned potential's quench.", "known_error": "It was 4% from the measured density (root mean square) in 45 oxide glasses and dense films.", "g_per_cm3": 5.66}, "thermal_conductivity": {"method": "Calculated by the harmonic theory of Allen and Feldman, in r²SCAN+rVV10 without spin, by our plane-wave PAW DFT code. That relaxed the cell's atoms again at its volume, to 0.003 eV/Å, and found its force constants by perturbation theory, at 500 eV and Γ. They were interpolated to 4×4×4 wavevectors, with the long-ranged forces of the Born charges. A mode's diffusivity sums its couplings to the others by the heat flux, and we gave that sum's delta function a Gaussian's standard deviation of 1 meV, which is four spacings of the lower half of the modes. The modes have Bose–Einstein statistics, and the structure is frozen at every temperature. Anharmonicity, the long free paths of sound waves, any electrons' heat and a film's interfaces are left out.", "known_error": "It usually reads low, and it failed its check on films. For about 55 bulk oxide glasses at room temperature, it gave a median 0.8 of the measured value, and 0.65 to 1.1 for eight in ten. About a quarter of those were measured as diffusivities, which we multiplied by our own heat capacities. For 19 oxide and nitride films the median was 0.8 too, but that range was 0.5 to 1.6, and it predicted the changes between one laboratory's films no better than assuming none. In–Zn and In–Ga–Zn oxides read 0.45 to 0.75, and no oxide of Hf or Zr could be checked. Other temperatures are nearly unchecked, and the cold values can be much lower still, as Si₃N₄'s was at 100 K.", "at_300_k_w_per_m_k": 0.718, "along_x_y_and_z_at_300_k_w_per_m_k": [0.756, 0.726, 0.672], "by_temperature_w_per_m_k": {"100 K": 0.441, "150 K": 0.558, "200 K": 0.633, "250 K": 0.683, "300 K": 0.718, "400 K": 0.76, "500 K": 0.783, "600 K": 0.797}}, "dielectric_response": {"method": "Perturbation theory in r²SCAN+rVV10 by our DFT code, on a shifted 2×2×2 mesh, with the ions' part from the harmonic modes at Γ. One soft mode can dominate that part in a cell.", "known_error": "These weren't themselves checked against measurements. In 356 oxide cells both constants were a median 2% above those of a method in VASP, whose static constant erred by about 25% against measured oxides. That one was 1.6 to 1.8 times too high for five of nine films with much La or Zr, and only 0.4 to 0.6 of the four highest measured constants, those of Nb₂O₅, SrTa₂O₆, LaLuO₃ and a bismuth borate.", "electronic_dielectric_constant": 3.9, "static_dielectric_constant": 13.9, "mean_born_charges_e": {"Ga": 2.82, "In": 3.15, "O": -2.01, "Zn": 2.14}}, "run_times": ["r²SCAN+rVV10 relaxation, perturbation theory with a field and Allen–Feldman sums in our DFT code (97 atoms): 822 s on 16 vCPUs (AMD EPYC)."]}